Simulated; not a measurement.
{"formula": "ZnGeAs2", "space_group": "I-42d", "property": "relaxed structure and ground state", "method": {"name": "r²SCAN0", "program": "dft", "in_general": "The crystal is relaxed with density functional theory in a plane-wave PAW code, using r²SCAN0, a hybrid of r²SCAN with a quarter of exact exchange, with spin. DFT starts from a learned potential's guess (PET-MAD or PET-OMat) where that lies near the starting structure, and from the starting structure too where the guess goes far. A few collinear magnetic orders are tried wherever a moment survives, and the relaxation keeps the starting symmetry unless such an order lowers it. All this is at 0 K, for perfectly ordered crystals, without zero-point energy, spin–orbit coupling, a Hubbard U or long-range dispersion forces. Here r²SCAN relaxes each crystal first and searches its magnetic orders. r²SCAN0 then relaxes it again on a coarser k-mesh, and its energy is corrected to the usual mesh by the change that r²SCAN shows between the two. In HSE06, where we tested it, that leaves an error of about 2 meV per atom in an insulator, and up to 20 in a metal. Where both functionals give a crystal no moments and a gap of over 0.15 eV, and r²SCAN shows that the coarser mesh displaces its structure, that is corrected in the same way."}, "structure": {"cell": {"a": 5.652, "c": 11.142}, "sites": [["Zn", "4a", 0, 0, 0], ["Ge", "4b", 0, 0, 0.5], ["As", "8d", 0.2542, 0.25, 0.125]], "relaxed_in": "r²SCAN0", "starting_structure": "a measured one from the Crystallography Open Database", "before_relaxation": {"space_group": "I-42d", "cell": {"a": 5.67, "c": 11.15}, "sites": [["Zn", "4a", 0, 0, 0], ["Ge", "4b", 0, 0, 0.5], ["As", "8d", 0.264, 0.25, 0.125]]}}, "values": {"volume_Å3_per_atom": 22.25, "density_g_per_cm3": 5.37, "formation_energy_eV_per_atom": -0.271, "band_gap_eV": 1.97, "least_direct_gap_eV": 1.97, "magnetic_order": "none"}, "measured": ["Measured at an unlisted temperature: a = 5.670 Å and c = 11.150 Å (Pfister, Acta Crystallographica 11, 221, 1958; COD 2310650). The relaxed volume is 0.7% smaller. In the measured cell, the relaxed fractional coordinates put every atom within 0.06 Å of its measured place."], "notes_on_the_results": {"notes": ["Relaxed ZnGeAs₂: space group I-42d, 8 atoms in the primitive cell, 22.25 Å³ per atom, 5.37 g/cm³", "Neighbours: Zn has 4 As at 2.45 Å [ZnAs₄ tetrahedron]. Ge has 4 As at 2.42 Å [GeAs₄ tetrahedron]. As has 2 Ge at 2.42 Å and 2 Zn at 2.45 Å. The shortest Zn–Zn distance is 3.97 Å, Zn–Ge 3.97 Å and Ge–Ge 3.97 Å.", "Formation energy: −0.271 eV per atom, from hcp Zn (space group P6_3/mmc), Ge (space group Fd-3m) and grey As (space group R-3m).", "Magnetism: no moments.", "r²SCAN had relaxed the crystal to 22.53 Å³ per atom.", "Band gap (r²SCAN0): 1.97 eV, direct, at Γ. On this structure r²SCAN's gap is 0.72 eV, and direct."]}, "run_times": {"this_calculation": ["r²SCAN single point, 5 runs (8 atoms): from 14 s (75 k-points) to 38 s (75 k-points, spin-polarised) on 4 vCPUs (Intel Xeon), summing to 2.1 min.", "r²SCAN relaxation (8 atoms, 5×5×5 k-mesh, 3 steps): 27 s on 4 vCPUs (Intel Xeon).", "r²SCAN0 relaxation (8 atoms, 75 k-points, 3 steps): 5.1 min on 16 vCPUs (Intel Xeon).", "r²SCAN single point with band energies, 2 runs (8 atoms, 147 k-points): 28 s (bands at 13 k-points) and 50 s (bands at 70 k-points) on 4 vCPUs (Intel Xeon).", "r²SCAN0 single point (8 atoms, 75 k-points): 20 s on 16 vCPUs (Intel Xeon).", "r²SCAN0 single point with band energies (8 atoms, 75 k-points, bands at 2 k-points): 29 s on 16 vCPUs (AMD EPYC).", "Together these used 1.8 vCPU-hours."]}}